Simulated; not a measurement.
{"formula": "MnGeOTe", "space_group": "P2_1/m", "property": "infrared spectrum", "method": {"name": "r²SCAN, from the harmonic vibrations at Γ and the Born charges, with those charges from Berry phases, and with the electronic permittivity in HSE06", "program": "dft", "known_error": "In our tests of r²SCAN on 200 measured infrared and Raman lines of 41 crystals, half of the frequencies were within 1.6% and nine in ten within 7%, soft ones worst, but no intensity was compared with a measurement; none of those tests was on a magnet."}, "notes": ["In our tests HSE06's electronic permittivity was 5% below the measured one in MnO, and 7 to 25% below PBEsol+U's in four oxides.", "By symmetry, the optical modes are 8Ag + 4Bg, seen in Raman spectra alone; and 3Au + 6Bu, seen in infrared spectra alone.", "Only a few kinds of bond are examined in naming a mode's motion, so it may also stretch others.", "The lines are at their harmonic, transverse frequencies, and a negative one is imaginary. Stability away from Γ wasn't calculated. Intensities are areas, averaged over directions and for a mole of the formula as it's written. A relative one has the largest as 100, and is null where symmetry forbids the line. Brackets give the direction of the field that is absorbed. Only the main shares of the kinetic energy are given.", "The values leave out spin–orbit coupling.", "The remaining notes are on the crystal's structure and ground state.", "r²SCAN can choose the wrong magnetic order, or give one to a crystal that really has none."], "caution": "Some of these results are doubtful; see the notes after them.", "values": {"infrared_active_lines": 9, "strongest_line_cm-1": null, "as_calculated_for_the_unstable_structure": {"strongest_line_cm-1": null, "its_intensity_km_per_mol": null, "total_intensity_km_per_mol": 3131, "highest_polar_longitudinal_frequency_cm-1": 585, "lines": [{"frequency_cm-1": -185, "symmetry": "Au (∥ b)", "relative_intensity": 100, "raman_active": false, "kinetic_energy": "O 72%, Ge 27%", "motion": "stretches Ge–O"}, {"frequency_cm-1": -73, "symmetry": "Bg", "relative_intensity": null, "raman_active": true, "kinetic_energy": "Ge 95%", "motion": "stretches Ge–O"}, {"frequency_cm-1": 56, "symmetry": "Ag", "relative_intensity": null, "raman_active": true, "kinetic_energy": "Te 59%, Mn 37%"}, {"frequency_cm-1": 59, "symmetry": "Bg", "relative_intensity": null, "raman_active": true, "kinetic_energy": "Te 62%, Mn 38%"}, {"frequency_cm-1": 65, "symmetry": "Bu (⊥ b)", "relative_intensity": 0, "raman_active": false, "kinetic_energy": "Ge 56%, Te 19%"}, {"frequency_cm-1": 66, "symmetry": "Au (∥ b)", "relative_intensity": 2, "raman_active": false, "kinetic_energy": "Ge 46%, O 21%, Te 18%"}, {"frequency_cm-1": 87, "symmetry": "Bu (⊥ b)", "relative_intensity": 0, "raman_active": false, "kinetic_energy": "Ge 55%, Te 31%"}, {"frequency_cm-1": 89, "symmetry": "Ag", "relative_intensity": null, "raman_active": true, "kinetic_energy": "Te 74%, Mn 26%"}, {"frequency_cm-1": 110, "symmetry": "Ag", "relative_intensity": null, "raman_active": true, "kinetic_energy": "Ge 90%"}, {"frequency_cm-1": 141, "symmetry": "Au (∥ b)", "relative_intensity": 14, "raman_active": false, "kinetic_energy": "Mn 66%, Te 34%"}, {"frequency_cm-1": 144, "symmetry": "Bg", "relative_intensity": null, "raman_active": true, "kinetic_energy": "Mn 62%, Te 38%"}, {"frequency_cm-1": 146, "symmetry": "Ag", "relative_intensity": null, "raman_active": true, "kinetic_energy": "Mn 64%, Te 34%"}, {"frequency_cm-1": 157, "symmetry": "Bu (⊥ b)", "relative_intensity": 11, "raman_active": false, "kinetic_energy": "Mn 73%, Te 24%"}, {"frequency_cm-1": 167, "symmetry": "Bu (⊥ b)", "relative_intensity": 15, "raman_active": false, "kinetic_energy": "Mn 69%, Te 30%"}, {"frequency_cm-1": 174, "symmetry": "Ag", "relative_intensity": null, "raman_active": true, "kinetic_energy": "Mn 69%, Te 30%"}, {"frequency_cm-1": 260, "symmetry": "Ag", "relative_intensity": null, "raman_active": true, "kinetic_energy": "Ge 90%"}, {"frequency_cm-1": 293, "symmetry": "Bu (⊥ b)", "relative_intensity": 26, "raman_active": false, "kinetic_energy": "O 82%, Ge 16%"}, {"frequency_cm-1": 298, "symmetry": "Ag", "relative_intensity": null, "raman_active": true, "kinetic_energy": "O 90%"}, {"frequency_cm-1": 398, "symmetry": "Bg", "relative_intensity": null, "raman_active": true, "kinetic_energy": "O 95%", "motion": "stretches Ge–O"}, {"frequency_cm-1": 509, "symmetry": "Bu (⊥ b)", "relative_intensity": 77, "raman_active": false, "kinetic_energy": "O 80%, Ge 19%", "motion": "stretches Ge–O"}, {"frequency_cm-1": 520, "symmetry": "Ag", "relative_intensity": null, "raman_active": true, "kinetic_energy": "O 96%", "motion": "stretches Ge–O"}]}}, "structure": {"cell": {"a": 4.084, "b": 3.831, "c": 9.794, "beta": 90.52}, "sites": [["Mn", "2e", 0.2202, 0.25, 0.1213], ["Ge", "2e", 0.1775, 0.25, 0.4048], ["O", "2e", 0.7887, 0.25, 0.5057], ["Te", "2e", 0.2698, 0.25, 0.8368]], "relaxed_in": "r²SCAN", "starting_structure": "a calculated one from the Open Quantum Materials Database"}, "ground_state": {"method": "r²SCAN", "program": "dft", "energy_above_hull_meV_per_atom": 256, "magnetic_order": "antiferromagnetic"}, "notes_on_the_results": {"notes": ["The mode at 185i cm⁻¹ would give the strongest line if its frequency were real. No line or strength counts as a value, since the structure is unstable.", "The Born charges, as means over directions and each element's atoms, are 2.37 for Mn, 3.44 for Ge, −3.31 for O and −2.50 for Te. A line's dipole needn't follow from the mean Born charges, since their principal values run from 1.59 to 2.76 for Mn, from 2.40 to 4.36 for Ge, from −4.08 to −2.09 for O and from −3.05 to −1.60 for Te.", "An imaginary frequency means that in r²SCAN the crystal would distort along that vibration. Moving the atoms along the vibration at 185i cm⁻¹ would lower the space group to P2_1.", "The remaining notes are on the crystal's structure and ground state.", "The crystal's relaxation began in space group P4/nmm with 8 atoms in the primitive cell, and didn't keep that symmetry.", "Another structure of this formula, one from OQMD in space group Pbca, lies 110 meV per atom below the crystal.", "Without a U, the gap in r²SCAN of a compound with moments on an open d shell can be several times too narrow."]}, "run_times": {"this_property": ["r²SCAN finite-difference Γ-point phonons with their ground state (16 atoms, 72 k-points, spin-polarised): 5.5 min on 16 vCPUs (Intel Xeon).", "r²SCAN single point with Berry-phase polarisation, 17 runs (16 atoms, 200 k-points, spin-polarised): 22 s to 2.1 min each on 16 vCPUs (Intel Xeon), summing to 23 min.", "HSE06 single point (16 atoms, 30 k-points, spin-polarised): 84 s on 16 vCPUs (Intel Xeon).", "HSE06 DFPT permittivity and Born charges with their ground state (16 atoms, 30 k-points, further k-points of its own for the field's response, spin-polarised): 46 min on 32 vCPUs (Intel Xeon).", "Together these used 32 vCPU-hours."]}}